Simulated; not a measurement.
{"formula": "MgGa2O4", "space_group": "Imma", "property": "point defect", "of": {"defect": "interstitial Ga"}, "method": {"name": "HSE06 supercell at one k-point, with the atoms held where r²SCAN left them after a search in PBEsol, and corrected for its size", "program": "VASP 6.6.1, with our DFT code for the band gap and the permittivities, and pydefect 0.10.1 for the correction"}, "notes": ["Charges from +3 to +1 were calculated, in a supercell of 84 atoms whose images lie 10.1 Å apart. There, at one mean-value k-point, away from Γ, VASP relaxed nine defect structures with PBEsol, and then, with r²SCAN, the best at each charge that the defect held. A relaxation stops, often at its first step in the second functional, once it is predicted to gain under 4 meV more in the first or 8 meV in the second, and that gain is counted. One that runs out of steps may have up to 50 meV left. The size correction (after Kumagai and Oba) uses a static permittivity of 9.1 to 10.5 by axis.", "Only its likeliest places were calculated, so a lower one may have been missed. Only the nearest neighbours are listed, so longer bonds may be left out.", "The remaining notes are on the crystal's structure and ground state.", "The gap in r²SCAN is typically 20 to 30% too narrow, by our tests."], "caution": "Some of these results are doubtful; see the notes after them.", "values": {"host_band_gap_eV": 4.55, "stable_charges": null, "transition_levels": [{"charges": "+3/+1", "above_valence_band_eV": 3.61, "below_conduction_band_eV": 0.94}, {"charges": "+1/0", "above_valence_band_eV": null, "below_conduction_band_eV": null}]}, "structure": {"cell": {"a": 5.814, "b": 5.898, "c": 8.241}, "sites": [["Mg", "4c", 0.25, 0.25, 0.25], ["Ga", "4a", 0, 0, 0], ["Ga", "4e", 0, 0.25, 0.6347], ["O", "8h", 0, 0.009, 0.2375], ["O", "8i", 0.2359, 0.25, 0.0003]], "relaxed_in": "r²SCAN", "starting_structure": "a calculated one from the Materials Project"}, "ground_state": {"method": "r²SCAN", "program": "our DFT code", "energy_above_hull_meV_per_atom": 6, "magnetic_order": "none"}, "notes_on_the_results": {"notes": ["VASP then ran HSE06 on four of the defect's structures and on the perfect cell, with the atoms held. Those are the states that were stable in r²SCAN or might become so, and the hybrid hasn't tested any other charge. The valence-band top is the perfect cell's highest level, moved by r²SCAN's step from its k-point to the true top, and the gap of 4.5 eV is HSE06's by our DFT code.", "The study in r²SCAN has these doubts. No charge more negative than +1 was calculated. The defect may rearrange again to take more carriers, so which of those are stable isn't known. The hybrid ran only on its structures, so a level beside a charge of 0 isn't settled here either.", "As the Fermi level rises through the gap, the defect's charge seems to go from +3 to +1, then 0. (+3/+1) lies 3.61 eV above the valence-band top and 0.94 eV below the conduction-band bottom. It takes more than one electron at once (negative U), and there the charge +2 lies 0.74 eV higher. (+1/0) is shallow: no supercell had that charge, and a hydrogen-like model with a calculated band mass of 0.29 free-electron masses binds it by roughly 0.04 eV. No negative state was found to be stable in the gap.", "Counting from the valence-band top, the study from r²SCAN's energies, in the same gap, has (+3/+1) at 3.60 eV; (+1/0) shallow, about 0.04 eV from the conduction-band bottom by a hydrogen-like model. Not all of that study's levels are settled.", "At a charge of +3, it has 5 O at 1.79 to 2.07 Å, and one Ga atom has moved 1.4 Å away from it. At a charge of +1, it has 4 O at 1.88 to 2.06 Å and 1 Ga at 2.21 Å.", "No run was made at a charge of 0, so a deeper state there isn't ruled out. No run was made at a negative charge, since the search stops where PBEsol shows no level of the defect's own for more electrons, so such a state isn't ruled out.", "HSE06 often makes so wide a gap too narrow, by a few tenths of an eV or, in the widest, by over 2 eV, so levels may lie further from one edge or both than is given, and one just inside the true gap may be missed.", "The remaining notes are on the crystal's structure and ground state.", "The crystal lies 6 meV per atom above another structure of this formula, one from OQMD in space group P4_122."], "on_the_method": {"known_error": "This sort of defect wasn't checked systematically, but donors' levels deeper than 0.1 eV were 0.3 eV from measured ones on average, and anion vacancies' 0.5 eV."}}, "run_times": {"this_property": ["Our DFT code, r²SCAN single point (14 atoms, 4×4×4 k-mesh): 5 s on 4 vCPUs (Intel Xeon 6975P-C).", "Our DFT code, HSE06 single point with band energies (14 atoms, 48 k-points, bands at 1 k-point): 23 s on 16 vCPUs (AMD EPYC).", "Our DFT code, r²SCAN single point with band energies (14 atoms, 5×5×5 k-mesh, bands at 4 k-points): 8 s on 4 vCPUs (AMD EPYC).", "Our DFT code, r²SCAN DFPT Γ-point phonons, permittivity and Born charges with their ground state (14 atoms, 4×4×4 k-mesh, further k-points of its own for the field's response): 25 s on 16 vCPUs (AMD EPYC).", "pydefect, finite-size charge corrections, 23 runs: 2 to 5 s each on 4 vCPUs, summing to 59 s.", "Its runs, timed or not, include those on the perfect crystal, and the semilocal search for the defect's structures."]}}